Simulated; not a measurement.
{"formula": "Sr2GdRuO6", "space_group": "I4/m", "property": "Bader charges", "method": {"name": "r²SCAN, with Bader's analysis of the density", "program": "our DFT code", "known_error": "In our tests on over 100 crystals, our DFT code's and VASP's mean charges of an element differed by 0.01 e in the median, and by about 0.3 e at most, in perchlorates, where our DFT code's match a calculation with all the electrons."}, "notes": ["A Bader charge is not an oxidation state: in a salt it's usually smaller, and in an alloy it also counts how the atoms share the space.", "Our own script averages the atoms' charges, and gives any maximum of the density on a bond between two like atoms of a non-metal or metalloid to those atoms.", "The remaining notes are on the crystal's structure and ground state.", "A real form can lie above another if it is made at high pressure or temperature. DFT can also misrank two forms, as r²SCAN puts rutile above anatase, and hcp Co above bcc.", "r²SCAN can choose the wrong magnetic order, or give one to a crystal that really has none."], "caution": "The crystal's structure or ground state is in some doubt; see the notes after the results.", "values": {"mean_charges_e": {"Sr": 1.63, "Gd": 2.09, "Ru": 2.16, "O": -1.25}, "mean_basin_volumes_Å3": {"Sr": 17.0, "Gd": 13.7, "Ru": 9.6, "O": 13.7}}, "structure": {"cell": {"a": 5.773, "c": 8.365}, "sites": [["Sr", "4d", 0, 0.5, 0.25], ["Gd", "2a", 0, 0, 0], ["Ru", "2b", 0, 0, 0.5], ["O", "4e", 0, 0, 0.2665], ["O", "8h", 0.2095, 0.3278, 0]], "relaxed_in": "r²SCAN", "starting_structure": "a calculated one from the Materials Project"}, "ground_state": {"method": "r²SCAN", "program": "our DFT code", "energy_above_hull_meV_per_atom": 12, "magnetic_order": "antiferromagnetic"}, "notes_on_the_results": {"notes": ["The remaining notes are on the crystal's structure and ground state.", "The crystal lies 12 meV per atom above another structure of this formula, one from the Materials Project in space group P2_1/c.", "Without a U, the gap in r²SCAN of a compound with moments on an open d shell can be several times too narrow.", "The ground state leaves out spin–orbit coupling, which is strong on Ru, and can change or remove the moments, and with them the order and any gap."]}, "run_times": {"this_property": ["Our DFT code, r²SCAN single point with Bader charges (20 atoms, 150 k-points, spin-polarised): 38 s on 16 vCPUs (AMD EPYC)."]}}